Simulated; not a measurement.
{"formula": "AcMgPuO6", "space_group": "P312", "property": "band gap", "method": {"name": "HSE06, without phonons or spin–orbit coupling", "program": "dft", "known_error": "We have no test on such magnets, and in our tests on four magnetic dioxides of actinides HSE06 missed the measured gap by 0.3 eV on average."}, "notes": ["Spin–orbit coupling, which is left out, splits a partly filled f shell, and may change this gap markedly.", "The remaining notes are on the crystal's structure and ground state.", "A partly filled 5f shell has several states in r²SCAN, and a calculation can end in one that is up to 0.1 eV per atom above the lowest, with another gap and another ranking of the magnetic orders.", "r²SCAN puts the filled 5f levels of plutonium too high and the empty ones too low, so the real gap may be much wider than r²SCAN's, as it was by 1.5 to 2 eV in our tests of three dioxides.", "r²SCAN can choose the wrong magnetic order, or give one to a crystal that really has none."], "caution": "The crystal's structure or ground state is in some doubt; see the notes after the results.", "values": {"band_gap_eV": 2.94, "gap_type": "direct", "valence_top_at": "Γ", "conduction_bottom_at": "Γ", "least_direct_gap_eV": 2.94, "band_gap_with_spin_orbit_eV": null}, "structure": {"cell": {"a": 5.389, "c": 5.377}, "sites": [["Mg", "1a", 0, 0, 0], ["Ac", "1d", "1/3", "2/3", 0.5], ["Pu", "1e", "2/3", "1/3", 0], ["O", "6l", 0.3466, 0.0401, 0.2077]], "relaxed_in": "r²SCAN", "starting_structure": "a calculated one from the Alexandria database"}, "ground_state": {"method": "r²SCAN", "program": "dft", "energy_above_hull_meV_per_atom": 4, "band_gap_eV": 1.82, "band_gap_with_spin_orbit_eV": 1.41, "magnetic_order": "ferromagnetic", "kind_of_order_is_decided_in_this_method": false}, "notes_on_the_results": {"notes": ["Both edges belong to the majority spin.", "HSE06 with spin–orbit coupling isn't set up here for magnets. The change that the coupling makes in r²SCAN would leave a gap of 2.53 eV, but what it does to this partly filled shell there needn't hold in HSE06.", "The remaining notes are on the crystal's structure and ground state.", "The ground state's moments on plutonium are the spins alone, without the orbital moments that spin–orbit coupling brings. The real moments on plutonium, and their order, may be quite different, or they may vanish.", "The magnetic order is undecided, since the lowest states are too close to rank with confidence.", "The gap depends on the order: in r²SCAN and on the same k-points, another state, with opposed spins and no net moment, has a gap that is 0.06 eV wider."]}, "run_times": {"this_property": ["HSE06 single point, 2 runs (9 atoms, 4×4×4 k-mesh, spin-polarised): 45 to 47 s each on 16 vCPUs (AMD EPYC).", "PBEsol+U single point, 2 runs (9 atoms, 3×3×3 k-mesh, spin-polarised): 7 to 9 s each on 4 vCPUs (AMD EPYC).", "PBEsol+U search for the lowest filling of the orbitals (9 atoms, 3×3×3 k-mesh, spin-polarised, light settings): 31 s on 4 vCPUs (AMD EPYC).", "Together these used 28 vCPU-minutes."]}}